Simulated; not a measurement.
{"conductor": "MoSi2 (C11b)", "space_group": "I4/mmm (139)", "shape": "a free-standing (110) film", "atoms_in_the_bare_cut's_repeat": "Mo6Si12", "nominal_thickness_nm_at_r²SCAN's_lattice": 1.36, "series": ["The (110) films of MoSi2 (C11b)"], "about": "The ballistic conductance counts the channels that are open along the current, with the atoms at rest. It's the most that this perfect periodic structure could pass, with ideal contacts, and isn't a resistivity: a real line conducts far less once it's longer than a mean free path, and roughness can scatter its surface's states most.", "method": "Plane-wave PAW DFT in VASP, in r²SCAN, PBEsol, RPBE and PBEsol+SOC, at 450 eV, with the datasets Si and Mo_pv, about 15 Å of vacuum and no dipole correction. The structure is r²SCAN's, and in PBEsol and RPBE it's scaled evenly to that method's own bulk volume, without being relaxed again. PBEsol+SOC adds spin–orbit coupling to PBEsol's converged potential, without further self-consistency. The self-consistent run, which gives the work function, has a Gaussian smearing of 0.06 eV, and k-points that span 60 Å or more. In its fixed potential we took the bands and their slopes at 559 k-points in r²SCAN, on a mesh that is 2 times as fine near the Fermi level. Our own script then continued each level linearly across its cell of that mesh, found the chemical potential at 300 K, and averaged the number of open channels over the electrons' energies. The bulk's values are calculated likewise, along the same direction. The nominal thickness is that of a layer that holds the conductor's atoms at the bulk's mean volume for an atom. The excess energy is at 0 K, over as much of the bulk crystal as its atoms make. 1 fΩ m² is 10⁻¹⁵ Ω m², and one quantum is 77.5 µS.", "structure_found_by": "It's a flat cut through the crystal. It keeps r²SCAN's bulk lattice along its plane, in the shortest repeat. PBEsol relaxed all its atoms, both as cut and from a shaken start with no symmetry. The shaken one ended no lower, to within 7 meV, so r²SCAN then relaxed the other. Longer repeats and other packings weren't searched, so it needn't be the lowest form, and a real film might reconstruct or break up. r²SCAN's relaxation has 0.1 eV of smearing, and k-points that span 40 Å or more. With those it also tried a start with parallel moments and one with mixed signs. No moment of 0.1 μB stayed that lowers the cell by 3 meV, so the final runs start with no spin.", "tests": "Our sums gave free electrons' exact conductance within 1% in one, two and three dimensions, but they can miscount at a node or a small gap, usually upwards, unless the mesh there is very fine. Several metals' bulk conductances are within about 1% of those that a second code, our DFT code, gave by another method, and CoSi's and CuAl2's within 3%. A finer mesh moved most tested bulks' by at most about 1%. In seven films, of Cu, Ru, Mo, NiAl, MoP, CoSi and NbAs, a cutoff of 600 eV, 5 Å more vacuum, denser k-points or a finer mesh for the bands moved r²SCAN's conductance by at most 1.1%, its excess energy by 0.4% and its work function by 0.03 eV (0.7%). ", "lab_check": "The conductance hasn't been checked against measurements. The work functions missed our check, on 24 clean faces of ten elements, in films of 1.5 nm or more, against Derry, Kern and Worth's recommended values (as arXiv:1902.07811 quotes them). On average r²SCAN's were 0.28 eV (5.9%) off, PBEsol's 0.20 eV (4.2%) and RPBE's 0.41 eV (8.7%), mostly too low, where our mark was 5%. Their changes between faces were 38 to 43% off, against a mark of 35%, though about 89% had the right sign.", "results": {"r²SCAN": {"ballistic_conductance_along": {"[1-1-1]": {"in_quanta_of_2e2_over_h_per_nm_of_width": 5.04, "per_area_of_the_cross_section_per_fOhm_m2": 0.287, "the_bulk's_per_fOhm_m2": 0.135, "over_the_bulk's": 2.12, "quanta_with_the_chemical_potential_shifted_by_eV": {"-0.2": 5.01, "-0.1": 4.75, "+0.1": 5.81, "+0.2": 6.13}, "conductivity_over_the_bulk's_if_all_states_had_one_lifetime": 1.32}, "[1-10]": {"in_quanta_of_2e2_over_h_per_nm_of_width": 5.28, "per_area_of_the_cross_section_per_fOhm_m2": 0.301, "the_bulk's_per_fOhm_m2": 0.113, "over_the_bulk's": 2.67, "quanta_with_the_chemical_potential_shifted_by_eV": {"-0.2": 4.2, "-0.1": 4.04, "+0.1": 7.29, "+0.2": 8.4}, "conductivity_over_the_bulk's_if_all_states_had_one_lifetime": 1.79}}, "density_of_states_at_the_chemical_potential_per_eV_and_atom_of_the_conductor": 0.264, "the_bulk's_density_of_states": 0.0679, "work_function_eV": 4.08, "excess_energy_eV_per_atom": 0.282, "excess_energy_per_nominal_surface_J_m2": 2.3}, "PBEsol": {"lengths_scaled_by": 0.9975, "ballistic_conductance_along": {"[1-1-1]": {"in_quanta_of_2e2_over_h_per_nm_of_width": 5.87, "per_area_of_the_cross_section_per_fOhm_m2": 0.336, "the_bulk's_per_fOhm_m2": 0.156, "over_the_bulk's": 2.16, "quanta_with_the_chemical_potential_shifted_by_eV": {"-0.2": 6.17, "-0.1": 5.42, "+0.1": 6.41, "+0.2": 6.5}, "conductivity_over_the_bulk's_if_all_states_had_one_lifetime": 1.33}, "[1-10]": {"in_quanta_of_2e2_over_h_per_nm_of_width": 6.44, "per_area_of_the_cross_section_per_fOhm_m2": 0.368, "the_bulk's_per_fOhm_m2": 0.122, "over_the_bulk's": 3.03, "quanta_with_the_chemical_potential_shifted_by_eV": {"-0.2": 5.2, "-0.1": 4.55, "+0.1": 8.19, "+0.2": 8.99}, "conductivity_over_the_bulk's_if_all_states_had_one_lifetime": 1.95}}, "density_of_states_at_the_chemical_potential_per_eV_and_atom_of_the_conductor": 0.342, "the_bulk's_density_of_states": 0.0801, "work_function_eV": 4.23, "excess_energy_eV_per_atom": 0.299, "excess_energy_per_nominal_surface_J_m2": 2.45}, "RPBE": {"lengths_scaled_by": 1.0085, "ballistic_conductance_along": {"[1-1-1]": {"in_quanta_of_2e2_over_h_per_nm_of_width": 5.59, "per_area_of_the_cross_section_per_fOhm_m2": 0.316, "the_bulk's_per_fOhm_m2": 0.145, "over_the_bulk's": 2.17, "quanta_with_the_chemical_potential_shifted_by_eV": {"-0.2": 5.97, "-0.1": 5.13, "+0.1": 6.1, "+0.2": 6.27}, "conductivity_over_the_bulk's_if_all_states_had_one_lifetime": 1.3}, "[1-10]": {"in_quanta_of_2e2_over_h_per_nm_of_width": 5.87, "per_area_of_the_cross_section_per_fOhm_m2": 0.332, "the_bulk's_per_fOhm_m2": 0.116, "over_the_bulk's": 2.87, "quanta_with_the_chemical_potential_shifted_by_eV": {"-0.2": 5.14, "-0.1": 4.27, "+0.1": 7.67, "+0.2": 8.47}, "conductivity_over_the_bulk's_if_all_states_had_one_lifetime": 1.83}}, "density_of_states_at_the_chemical_potential_per_eV_and_atom_of_the_conductor": 0.335, "the_bulk's_density_of_states": 0.0802, "work_function_eV": 4.02, "excess_energy_eV_per_atom": 0.253, "excess_energy_per_nominal_surface_J_m2": 2.02}, "PBEsol+SOC": {"lengths_scaled_by": 0.9975, "ballistic_conductance_along": {"[1-1-1]": {"in_quanta_of_2e2_over_h_per_nm_of_width": 5.52, "per_area_of_the_cross_section_per_fOhm_m2": 0.315, "the_bulk's_per_fOhm_m2": 0.155, "over_the_bulk's": 2.03, "quanta_with_the_chemical_potential_shifted_by_eV": {"-0.2": 6.08, "-0.1": 5.23, "+0.1": 6.26, "+0.2": 6.42}, "conductivity_over_the_bulk's_if_all_states_had_one_lifetime": 1.23}, "[1-10]": {"in_quanta_of_2e2_over_h_per_nm_of_width": 5.88, "per_area_of_the_cross_section_per_fOhm_m2": 0.336, "the_bulk's_per_fOhm_m2": 0.121, "over_the_bulk's": 2.78, "quanta_with_the_chemical_potential_shifted_by_eV": {"-0.2": 5.14, "-0.1": 4.25, "+0.1": 7.98, "+0.2": 8.89}, "conductivity_over_the_bulk's_if_all_states_had_one_lifetime": 1.75}}, "density_of_states_at_the_chemical_potential_per_eV_and_atom_of_the_conductor": 0.319, "the_bulk's_density_of_states": 0.08}}, "agreement_on_the_conductance_per_area": {"[1-1-1]": {"range_across_methods_as_percent_of_their_mean": 15, "it_is": "above the bulk's in every method"}, "[1-10]": {"range_across_methods_as_percent_of_their_mean": 20, "it_is": "above the bulk's in every method"}}, "inside_the_film": {"about": "In r²SCAN. The shares of the conductance along [1-1-1] weigh each state by its projections on the atoms' spheres, which favour d orbitals.", "layers": 6, "spacings_of_the_top_layers_in_the_bulk_and_here_A": [[2.265, 2.22], [2.265, 2.273], [2.265, 2.26]], "percent_of_the_conductance_by_layer_from_the_top": [["MoSi2", 39.0], ["MoSi2", 5.8], ["MoSi2", 5.2], ["MoSi2", 5.2], ["MoSi2", 5.7], ["MoSi2", 39.0]]}, "structure_in_r²SCAN": {"repeat_A": [[4.5187, 0.0, 0.0], [2.2478, 3.9199, 0.0]], "currents'_directions": {"[1-1-1]": [1.0, 0.0, 0.0], "[1-10]": [0.501, -0.865, 0.0]}, "atoms_A": [["Si", 1.1, 0.637, 7.502], ["Si", 5.666, 3.283, 7.502], ["Mo", 3.383, 1.96, 7.577], ["Si", 4.494, 2.603, 9.733], ["Si", 2.273, 1.317, 9.733], ["Mo", 0.0, 0.0, 9.773], ["Si", 1.12, 0.649, 12.019], ["Si", 5.646, 3.271, 12.019], ["Mo", 3.383, 1.96, 12.022], ["Si", 4.503, 2.609, 14.281], ["Si", 2.263, 1.311, 14.281], ["Mo", 0.0, 0.0, 14.278], ["Si", 1.111, 0.643, 16.567], ["Si", 5.656, 3.276, 16.567], ["Mo", 3.383, 1.96, 16.527], ["Si", 4.484, 2.597, 18.798], ["Si", 2.283, 1.323, 18.798], ["Mo", 0.0, 0.0, 18.723]]}, "run_times": ["r²SCAN relaxation of a bulk crystal, in VASP, 2 runs (3 atoms): 66 to 120 s each on 16 vCPUs (AMD EPYC).", "r²SCAN bands of a bulk crystal, in VASP (3 atoms): 1,870 s on 32 vCPUs (AMD EPYC).", "PBEsol relaxation of a bulk crystal, in VASP, 2 runs (3 atoms): 22 to 82 s each on 16 vCPUs (AMD EPYC).", "PBEsol bands of a bulk crystal, in VASP (3 atoms): 636 s on 32 vCPUs (AMD EPYC).", "RPBE relaxation of a bulk crystal, in VASP, 2 runs (3 atoms): 21 to 88 s each on 16 vCPUs (AMD EPYC).", "RPBE bands of a bulk crystal, in VASP (3 atoms): 575 s on 32 vCPUs (AMD EPYC).", "PBEsol bands with spin–orbit coupling of a bulk crystal, in VASP (3 atoms): 6,465 s on 32 vCPUs (AMD EPYC).", "PBEsol relaxation of a film, in VASP, 2 runs (18 atoms): 345 to 721 s each on 16 vCPUs (AMD EPYC).", "r²SCAN relaxation of a film, in VASP (18 atoms): 1,168 s on 16 vCPUs (AMD EPYC).", "r²SCAN single point of a film, in VASP, 2 runs (18 atoms): 1,458 to 1,688 s each on 16 vCPUs (AMD EPYC).", "r²SCAN bands of a film, in VASP (18 atoms): 12,707 s on 16 vCPUs (AMD EPYC).", "r²SCAN single point of a bulk crystal, in VASP (3 atoms): 159 s on 16 vCPUs (Intel Xeon).", "PBEsol bands of a film, in VASP (18 atoms): 3,048 s on 16 vCPUs (Intel Xeon).", "PBEsol single point of a bulk crystal, in VASP (3 atoms): 127 s on 16 vCPUs (AMD EPYC).", "RPBE bands of a film, in VASP (18 atoms): 3,022 s on 16 vCPUs (AMD EPYC).", "RPBE single point of a bulk crystal, in VASP (3 atoms): 90 s on 16 vCPUs (Intel Xeon).", "PBEsol bands with spin–orbit coupling of a film, in VASP (18 atoms): 19,163 s on 16 vCPUs (AMD EPYC)."]}